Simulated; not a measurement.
{"formula": "SrCa2SnH2", "space_group": "Cmcm", "property": "effective masses", "method": {"name": "r²SCAN without spin–orbit coupling or phonons, as the bare bands' conductivity masses, averaged over each edge's carriers at 300 K", "program": "The DFT code and BoltzTraP2 26.3.1", "known_error": "In our tests against HSE06 with spin–orbit coupling, r²SCAN's mean masses were 8% off for the electrons of 12 semiconductors and 13% off for the holes of nine, which were mostly too light."}, "notes": ["A carrier's mass is the harmonic mean over directions.", "The distance to the next band is the least at one k-point, among the states within 0.1 eV of the edge.", "Spin–orbit coupling on its heavy atoms can change the masses markedly."], "caution": "The crystal's structure or ground state is in some doubt; see the notes after the results.", "values": {"electron_mass_mₑ": 0.31, "electron_masses_by_direction_mₑ": {"along c": 0.15, "along a": 0.61, "along b": 0.72}, "electron_density_of_states_mass_mₑ": 0.39, "effective_density_of_conduction_states_at_300_K_per_cm3": 6.2e+18, "conduction_bottom_at": "Γ", "distance_to_the_next_conduction_band_eV": 0.66, "hole_mass_mₑ": 0.46, "hole_masses_by_direction_mₑ": {"along a": 0.19, "along b": 1.6, "along c": 1.6}, "hole_density_of_states_mass_mₑ": 0.72, "effective_density_of_valence_states_at_300_K_per_cm3": 1.5e+19, "valence_top_at": "Γ", "distance_to_the_next_valence_band_eV": 0.16}, "structure": {"cell": {"a": 8.922, "b": 11.808, "c": 5.355}, "sites": [["Sr", "4c", 0, 0.1191, 0.25], ["Ca", "8g", 0.1996, 0.394, 0.25], ["Sn", "4c", 0, 0.6871, 0.25], ["H", "8e", 0.1595, 0, 0]], "relaxed_in": "r²SCAN", "starting_structure": "a calculated one from the Open Quantum Materials Database"}, "ground_state": {"method": "r²SCAN", "program": "dft", "energy_above_hull_meV_per_atom": 18, "magnetic_order": "none"}, "notes_on_the_results": {"notes": ["The remaining notes are on the crystal's structure and ground state.", "In r²SCAN, a gap as narrow as this crystal's is often half the real one, or less."]}, "run_times": {"this_property": ["r²SCAN single point with band energies (12 atoms, 90 k-points, bands at 42 k-points): 10 s on 4 vCPUs (AMD EPYC).", "r²SCAN single point with band energies, 5 runs (12 atoms, 90 k-points): from 12 s (bands at 127 k-points) to 16 s (bands at 320 k-points) on 16 vCPUs (Intel Xeon), summing to 71 s.", "BoltzTraP2, band interpolation and Boltzmann transport (12 atoms, 4 bands, 581 irreducible k-points): 15 s on 4 vCPUs (Intel Xeon).", "Together these used 21 vCPU-minutes."]}}